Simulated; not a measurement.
{"formula": "CrVO4", "space_group": "Cmcm", "property": "Bader charges", "method": {"name": "r²SCAN+U (U = 1 eV on Cr and 1 eV on V), with Bader's analysis of the density", "program": "our DFT code", "known_error": "In our tests on over 100 crystals, our DFT code's and VASP's mean charges of an element differed by 0.01 e in the median, and by about 0.3 e at most, in perchlorates, where our DFT code's match a calculation with all the electrons."}, "notes": ["Sites are numbered by element in the order of the structure's list, and are given only where an element's atoms differ by 0.05 e or more.", "A Bader charge is not an oxidation state: in a salt it's usually smaller, and in an alloy it also counts how the atoms share the space.", "Our own script averages the atoms' charges, and gives any maximum of the density on a bond between two like atoms of a non-metal or metalloid to those atoms.", "The remaining notes are on the crystal's structure and ground state.", "In our tests on oxides, the gap in r²SCAN with a U missed measured ones by 0.5 eV on average, and was about as often too wide as too narrow.", "r²SCAN+U can choose the wrong magnetic order, or give one to a crystal that really has none."], "values": {"mean_charges_e": {"Cr": 1.94, "V": 2.29, "O": -1.06}, "charges_of_unlike_sites_e": {"O1": -0.96, "O2": -1.15}, "mean_basin_volumes_Å3": {"Cr": 7.7, "V": 7.6, "O": 13.5}}, "structure": {"cell": {"a": 5.57, "b": 8.248, "c": 6.014}, "sites": [["Cr", "4a", 0, 0, 0], ["V", "4c", 0, 0.3561, 0.25], ["O", "8f", 0, 0.2362, 0.0296], ["O", "8g", 0.2349, 0.9787, 0.25]], "relaxed_in": "r²SCAN+U (U = 1 eV on Cr and 1 eV on V)", "starting_structure": "a measured one from the Crystallography Open Database"}, "ground_state": {"method": "r²SCAN+U", "program": "our DFT code", "energy_above_hull_meV_per_atom": 0, "magnetic_order": "antiferromagnetic"}, "run_times": {"this_property": ["Our DFT code, r²SCAN+U single point with Bader charges (12 atoms, 288 k-points, spin-polarised): 28 s on 16 vCPUs (AMD EPYC)."]}}